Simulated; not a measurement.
{"formula": "SrCaTeSe", "space_group": "R3m", "property": "point defect", "of": {"defect": "La on Sr's site"}, "method": {"name": "HSE06 supercell at one k-point, with the atoms held where r²SCAN+rVV10 left them after a search in PBEsol, and corrected for its size", "program": "VASP 6.6.1, with our DFT code for the band gap and the permittivities, and pydefect 0.10.1 for the correction"}, "notes": ["Charges from +1 to −1 were calculated, in a supercell of 48 atoms whose images lie 11.8 Å apart. There, at one mean-value k-point, away from Γ, VASP relaxed eleven defect structures with PBEsol, and then, with r²SCAN+rVV10, the best at each charge that the defect held. A relaxation stops, often at its first step in the second functional, once it is predicted to gain under 4 meV more in the first or 8 meV in the second, and that gain is counted. One that runs out of steps may have up to 50 meV left. The size correction (after Kumagai and Oba) uses a static permittivity of 10.8 to 10.9 by axis.", "Only the nearest neighbours are listed, so longer bonds may be left out.", "The remaining notes are on the crystal's structure and ground state.", "The gap in r²SCAN+rVV10 is typically 20 to 30% too narrow, by our tests.", "With spin–orbit coupling a gap in r²SCAN+rVV10 is usually too narrow, so it needn't be nearer the real one than the gap without."], "caution": "Some of these results are doubtful; see the notes after them.", "values": {"host_band_gap_eV": 2.41, "stable_charges": [1, 0], "transition_levels": [{"charges": "+1/0", "above_valence_band_eV": 2.37, "below_conduction_band_eV": 0.04, "kind": "shallow donor"}]}, "structure": {"cell": {"a": 4.442, "c": 21.86}, "sites": [["Sr", "3a", 0, 0, 0], ["Ca", "3a", 0, 0, 0.4895], ["Te", "3a", 0, 0, 0.2401], ["Se", "3a", 0, 0, 0.7486]], "relaxed_in": "r²SCAN+rVV10", "starting_structure": "a calculated one from the Alexandria database"}, "ground_state": {"method": "r²SCAN+rVV10", "program": "our DFT code", "energy_above_hull_meV_per_atom": 42, "magnetic_order": "none"}, "notes_on_the_results": {"notes": ["VASP then ran HSE06 on three of the defect's structures and on the perfect cell, with the atoms held. Those are the states that were stable in r²SCAN or might become so, with any other spin that lay lowest in PBEsol but that neither of the two could hold, and the hybrid hasn't tested any other charge. The valence-band top is the perfect cell's highest level, moved by r²SCAN's step from its k-point to the true top, and the gap of 2.4 eV is HSE06's by our DFT code. These values leave out spin–orbit coupling, which narrows the ground state's gap by 0.24 eV.", "As the Fermi level rises through the gap, the defect's charge goes from +1 to 0. (+1/0) is shallow: no deeper state of its electron was found, and a hydrogen-like model with a calculated band mass of 0.38 free-electron masses binds it by roughly 0.043 eV. No negative state was found to be stable in the gap (though the crossing (+1/−1) lies only 0.15 eV inside the conduction band).", "Counting from the valence-band top, the study from r²SCAN+rVV10's energies, in the same gap, has (+1/0) shallow, about 0.043 eV from the conduction-band bottom by a hydrogen-like model.", "At a charge of +1, it has 3 Se at 3.03 Å and 3 Te at 3.21 Å, where Sr had 3 Se at 3.13 Å and 3 Te at 3.28 Å.", "Where La has a partly filled d or f shell, its levels are less sure, since its structures and spins come from semilocal functionals, and a hybrid too can misplace such a shell. At a charge of −1 the extra electrons spread widely from each of the search's usual starting structures that settled in PBEsol, whose conduction band lies too low. So four distorted starting structures were relaxed again at a k-point where that band lies 0.27 eV higher. None gave a settled structure with those electrons localised in the gap. A DX centre isn't ruled out.", "A shallow level's depth isn't the hybrid's own, since the model takes its mass and permittivity from the study in r²SCAN. HSE06 often makes so wide a gap too narrow, by a few tenths of an eV or, in the widest, by over 2 eV, so levels may lie further from one edge or both than is given, and one just inside the true gap may be missed."], "on_the_method": {"known_error": "Twenty donors' levels were 0.13 eV from measured ones on average, but the eight deeper than 0.1 eV were 0.3 off and the worst 1.2."}}, "run_times": {"this_property": ["Our DFT code, r²SCAN single point, 2 runs (4 atoms): 6 s (108 k-points) and 10 s (338 k-points) on 4 vCPUs (AMD EPYC).", "Our DFT code, r²SCAN single point with band energies, 2 runs (4 atoms, 108 k-points): 8 s (bands at 8 k-points) and 13 s (bands at 69 k-points) on 4 vCPUs (AMD EPYC).", "Our DFT code, HSE06 single point (4 atoms, 108 k-points): 14 s on 16 vCPUs (AMD EPYC).", "Our DFT code, r²SCAN single point with band energies (4 atoms, 196 k-points, bands at 4 k-points): 7 s on 4 vCPUs (AMD EPYC).", "Our DFT code, r²SCAN DFPT Γ-point phonons, permittivity and Born charges with their ground state (4 atoms, 108 k-points, further k-points of its own for the field's response): 47 s on 4 vCPUs (AMD EPYC).", "pydefect, finite-size charge corrections, 14 runs: 1 to 3 s each on 4 vCPUs (AMD EPYC), summing to 28 s.", "Its runs, timed or not, include those on the perfect crystal, and the semilocal search for the defect's structures."]}}